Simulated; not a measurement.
{"formula": "Na4SnO4", "space_group": "Cmcm", "property": "refractive index and optical absorption", "method": {"name": "r²SCAN by independent particles, moved to HSE06's gap, without excitons, local fields, phonons or spin–orbit coupling", "program": "dft", "known_error": "In our tests on 54 crystals with direct gaps over 1.2 eV, it missed the refractive index measured below the gap by 3% on average, while Abbe numbers were about a quarter too high, and absorption near the edge was often only half the measured."}, "notes": ["The onsets share the error of HSE06's gap. In our tests on 31 oxides and halides of Zn, Cd, Ga, In, Ge, Sn or Sb, HSE06's gap was nearly always narrower than the measured one, by 0.55 eV on average.", "The remaining notes are on the crystal's structure and ground state.", "The gap in r²SCAN is typically 20 to 30% too narrow, by our tests."], "caution": "The crystal's structure or ground state is in some doubt; see the notes after the results.", "structure": {"cell": {"a": 9.041, "b": 8.612, "c": 6.87}, "sites": [["Na", "8e", 0.1608, 0, 0], ["Na", "8g", 0.1511, 0.2825, 0.25], ["Sn", "4c", 0, 0.6643, 0.25], ["O", "8f", 0, 0.2057, 0.5124], ["O", "8g", 0.1883, 0.5511, 0.25]], "relaxed_in": "r²SCAN", "starting_structure": "a calculated one from the Alexandria database"}, "values": {"refractive_index_at_long_wavelengths": 1.65, "electronic_permittivity": 2.73, "refractive_index_at_589_nm": 1.69, "refractive_index_at_589_nm_by_polarisation": {"along a": 1.71, "along b": 1.67, "along c": 1.69}, "birefringence_at_long_wavelengths": 0.042, "birefringence_at_589_nm": 0.044, "abbe_number": 23, "onset_of_direct_absorption_at_1_per_μm_eV": 3.88, "onset_above_band_gap_eV": 0.13, "onset_of_direct_absorption_at_10_per_μm_eV": 4.35, "direct_absorption_at_589_nm_per_μm": 0, "efficiency_of_an_ideal_solar_cell_0.5_μm_thick_by_direct_absorption_percent": 0.1}, "ground_state": {"method": "r²SCAN", "program": "dft", "energy_above_hull_meV_per_atom": 50, "magnetic_order": "none"}, "notes_on_the_results": {"notes": ["Every transition is moved up by 1.10 eV, which makes the least direct gap 3.76 eV, as in HSE06. That is also its band gap.", "The transition across r²SCAN's least direct gap, at Γ, is forbidden or nearly so: its Kane energy 2|p|²/m is under 0.01 eV. The first transition at that point whose mean Kane energy is 1 eV or more lies 0.06 eV higher.", "Some polarisation reaches 1 per μm at 3.83 eV, and at 4.09 eV all of them do, a spread of 0.26 eV. By axis, it is first reached at 4.09 eV along a, 4.00 eV along b and 3.83 eV along c.", "Up to 11 eV, the mean ε₂, smoothed by 0.1 eV, has peaks of 2.2 at 6.5 eV and 2.3 at 8.5 eV.", "The remaining notes are on the crystal's structure and ground state.", "Another structure of this formula, a measured one (COD 4030179) in space group P-1, lies 24 meV per atom below the crystal."]}, "run_times": {"this_property": ["HSE06 single point (18 atoms, 32 k-points): 11 s on 16 vCPUs (AMD EPYC).", "r²SCAN single point with independent-particle optics (18 atoms, 60 k-points, 30-point k-mesh for the optics, 131 bands, k·p interpolation between the k-points): 1.9 min on 4 vCPUs (Intel Xeon).", "r²SCAN single point with independent-particle optics (18 atoms, 60 k-points, 1 k-point for the optics, 30 empty bands): 24 s on 4 vCPUs (Intel Xeon).", "Together these used 12 vCPU-minutes."]}}